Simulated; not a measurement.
{"series": "Adatoms on one layer of pseudomorphic Cu on Co(0001)", "what_changes": "the adatom", "about": "These values are gathered from the members' own records, and the series may have further members that aren't given here. A pair of members is compared in the methods that have both. The methods disagree on it if two put it in opposite orders, each by more than any stated margin, and it's otherwise too close to tell if one is within that margin. Signs are counted likewise. A percentage is null where the mean size is within the margin. Agreement between methods doesn't show that they're right.", "quantities": [{"quantity": "barrier for hopping, in the easiest direction, in eV", "methods_and_checks": ["Plane-wave PAW in the DFT code. Sites and paths were searched on a learned potential that was corrected to each member's first method, and were converged in every semilocal one, while any hybrid's values are single points. A barrier for hopping is the highest saddle on the lowest route that was found from the adatom's lowest site to a copy of it, less that site's energy. On flat faces, mostly of metals, r²SCAN+rVV10's barriers have a median error of 26% against 87 measurements, which misses our mark of 20%. No strained, capped, alloyed or partly covered metal was among them."], "members": [{"member": "Co", "RPBE": 0.03, "r²SCAN+rVV10": 0.017}, {"member": "Cu", "RPBE": 0.042, "r²SCAN+rVV10": 0.045}, {"member": "Mo", "RPBE": 0.017, "r²SCAN+rVV10": 0.022}, {"member": "Ru", "RPBE": 0.02, "r²SCAN+rVV10": 0.028}], "agreement": {"margin": 0.02, "r²SCAN+rVV10 against RPBE": {"on_each_member's_sign": {"agree": 1, "disagree": 0, "too_close_to_tell": 3}, "on_each_pair's_order": {"agree": 1, "disagree": 0, "too_close_to_tell": 5}, "mean_difference": 0.00075, "mean_absolute_difference_as_percent_of_the_mean_size": 26.6, "mean_absolute_difference_in_changes_between_members_as_percent_of_their_mean_size": null}}}, {"quantity": "adsorption energy, in eV", "methods_and_checks": ["Plane-wave PAW in the DFT code. Sites and paths were searched on a learned potential that was corrected to each member's first method, and were converged in every semilocal one, while any hybrid's values are single points. An adsorption energy is from the clean slab and the free atom, and is negative where the atom binds. Against 26 measured adsorption energies of metal atoms, nearly all on metals, r²SCAN+rVV10's median error is 26% (0.53 eV; always guessing the measured median gives 15%), and it binds too strongly in 21. That misses our mark of 10%."], "members": [{"member": "Co", "RPBE": -2.49, "r²SCAN+rVV10": -3.273}, {"member": "Cu", "RPBE": -2.407, "r²SCAN+rVV10": -3.296}, {"member": "Mo", "RPBE": -2.2, "r²SCAN+rVV10": -2.75}, {"member": "Ru", "RPBE": -2.862, "r²SCAN+rVV10": -3.655}], "agreement": {"margin": 0.02, "r²SCAN+rVV10 against RPBE": {"on_each_member's_sign": {"agree": 4, "disagree": 0}, "on_each_pair's_order": {"agree": 5, "disagree": 1}, "mean_difference": -0.754, "mean_absolute_difference_as_percent_of_the_mean_size": 30.3, "mean_absolute_difference_in_changes_between_members_as_percent_of_their_mean_size": 49.6}}}]}